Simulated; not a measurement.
{"step": "cyclo[CCH2CH2CHCHCH2CH2CH]* + O* → cyclo[CCH2CH2CHCHCH2CHCH]* + OH*", "face": "Rh(100)", "about": "Part of a network of reactions for the thermal atomic layer deposition of Rh on itself. The slab was cut from the crystal at rev-vdW-DF2's lattice (a = 3.811 Å), and is 7.6 Å thick, with its lowest 60% of atoms held. In rev-vdW-DF2 its surface energy is 14% above that of the lowest face that was tried, (111). In rev-vdW-DF2's tests of this slab with Cl, CO and an adatom, a finer k-mesh than the energies' moved an energy of adsorption by up to 0.01 eV (0.6%), a wider cell (where the site was the same) by 0.007 eV (0.4%), and more held layers by 0.02 eV (1.1%), where the percentages are of those energies' mean size.", "method": "Plane-wave PAW DFT in our DFT code. rev-vdW-DF2 made the structures and vibrations, from starts that learned potentials proposed, and r²SCAN+rVV10, optB88-vdW and RPBE are single points on those structures. optB88-vdW is close kin to rev-vdW-DF2, so their agreement shows little, and RPBE has no dispersion, so it binds large fragments too weakly. A star marks what is adsorbed. Each fragment is alone in its cell on a clean face, where a film that grows is crowded and rough. Energies are electronic, with no zero-point energy unless they say so. The slab is Rh80, with its lowest 48 atoms held, in a cell of 1.16 nm² by 25 Å, with a dipole correction. Its k-mesh is 2×2 shifted for structures and 3×3 for energies, which are extrapolated from a Gaussian smearing of 0.2 eV. Each energy had a search for lower electronic states. rev-vdW-DF2's also tested for a magnet, and the other methods have spin only where it found one. Wavenumbers are with the slab held still, so by the reduced mass the stretch of a bond to one of its atoms is too low, by up to about half where that atom is much the lighter. Reactants and products are each at their lowest found, and apart, from runs that aren't among those timed here. Atoms count as bonded within 1.22 times the sum of their covalent radii plus 0.1 Å, and hollows of different stacking aren't told apart.", "search": "The learned potential PET-MAD began 18 scans and 40 guesses with the bonds half made, and refined the lowest, which it also tried at 24 other places. Another learned potential climbed from 32 copies of the lowest tops. DFT tried 2 of the lowest paths, and a lower one may exist. Moves between sites and conformers are taken to be faster than the step. One calculator jumped between all these structures, which is the likely cause of any warning on its trajectory's energy.", "known_errors": ["Against 15 barriers of small molecules on Ru, Rh, Ir and NiAl, derived from measurements (three are those of functionals that match molecular beams, one of them RPBE), the mean absolute error was 0.41 eV (46% of the mean size) in rev-vdW-DF2, 0.50 (55%) in r²SCAN+rVV10, 0.35 (39%) in optB88-vdW and 0.16 (18%) in RPBE. On average rev-vdW-DF2 put the 7 from the gas 0.56 eV (77%) too low, the 5 splittings on the surface 0.29 eV (31%) too low and the 3 recombinations 0.28 eV (22%) too high. In rev-vdW-DF2, 29 differences between them of over 0.2 eV (0.87 on average) were 58% off, and 86% had the right sign. So rev-vdW-DF2 missed our pass mark (0.2 eV and 25%, with differences under 50% off and 85% right in sign). RPBE met it. Trends between faces are barely tested. No measured case had a halogen, a precursor or a large ligand, or was on Mo or a silicide.", "A random 162 steps were searched again on PET-MAD alone, about three times as hard and from another seed. In rev-vdW-DF2 its top was over 0.1 eV lower (about 14% of a typical barrier) in 24, and that much higher in 11. Only 10 of the lower ones were converged saddles that lead to the products, and those were at most 0.5 eV lower.", "As a test of the program alone, VASP made r²SCAN+rVV10 single points on the same structures for 1099 steps of smaller fragments without spin. Its barriers differed from our DFT code's by a mean 0.004 eV (0.6% of their mean size), and by at most 0.03."], "outcome": "The top is a saddle that was converged on DFT's forces, with a negative curvature along its mode. DFT relaxations from its two sides gave the structures before and after it. Those could stop at 0.05 eV/Å, so either may be a shelf and no true minimum.", "top_above_the_reactants_eV": {"rev-vdW-DF2": 1.01, "r²SCAN+rVV10": 1.12, "optB88-vdW": 1.06, "RPBE": 1.12, "range": "0.11 eV, 10% of their mean size (0.11 eV without RPBE)"}, "reaction_energy_eV": {"rev-vdW-DF2": -0.62, "r²SCAN+rVV10": -0.65, "optB88-vdW": -0.58, "RPBE": -0.62, "range": "0.07 eV, 11% of their mean size (0.07 eV without RPBE)", "signs": "agree"}, "rates": {"about": "By transition-state theory, at kT/h over the highest in free energy of the top and the two sides, with no tunnelling, diffusion or count of equivalent paths. Where two fragments meet, a constant is per site, and is to be multiplied by both coverages. The adsorbate's atoms vibrate harmonically on a rigid slab, with imaginary modes and those under 50 cm⁻¹ raised to that, which understates the entropy of what is loosely bound.", "°C": [200, 300, 400], "forward": {"rev-vdW-DF2_zero_point_change_to_the_top_eV": -0.12, "rev-vdW-DF2_prefactor_over_the_top_at_300_°C_per_s": "2.1e+12", "log10_rate_constant_per_s": {"rev-vdW-DF2": [2.8, 4.5, 5.7], "r²SCAN+rVV10": [1.6, 3.5, 4.9], "optB88-vdW": [2.3, 4.1, 5.4], "RPBE": [1.7, 3.6, 4.9], "range": [1.2, 1.0, 0.8], "range_without_RPBE": [1.2, 1.0, 0.8]}}, "backward": {"rev-vdW-DF2_zero_point_change_to_the_top_eV": -0.14, "rev-vdW-DF2_prefactor_over_the_top_at_300_°C_per_s": "3.5e+12", "log10_rate_constant_per_s": {"rev-vdW-DF2": [-3.3, -0.5, 1.5], "r²SCAN+rVV10": [-4.8, -1.7, 0.4], "optB88-vdW": [-3.4, -0.6, 1.4], "RPBE": [-4.4, -1.4, 0.7], "range": [1.5, 1.2, 1.1], "range_without_RPBE": [1.5, 1.2, 1.1]}}}, "in_rev-vdW-DF2": {"apart": {"cyclo[CCH2CH2CHCHCH2CH2CH]*": "C to 2 Rh (×3); H to 1 Rh; C to 1 Rh", "O*": "O to 4 Rh", "cyclo[CCH2CH2CHCHCH2CHCH]*": "C to 2 Rh (×3); C to 1 Rh (×2); H to 1 Rh", "OH*": "O to 2 Rh"}, "along_the_path": {"before": {"eV_against_the_top_on_the_structures_mesh": -0.36, "parting_C4–H6_Å": 1.18, "forming_H6–O20_Å": 2.22, "bonded": "C to 2 Rh (×2); C to 1 Rh (×3); H to 1 Rh; O to 2 Rh"}, "top": {"eV_against_the_top_on_the_structures_mesh": 0.0, "parting_C4–H6_Å": 1.42, "forming_H6–O20_Å": 1.41, "bonded": "C to 2 Rh (×2); C to 1 Rh (×3); H to 1 Rh; O to 2 Rh"}, "after": {"eV_against_the_top_on_the_structures_mesh": -0.9, "parting_C4–H6_Å": 2.66, "forming_H6–O20_Å": 0.98, "bonded": "C to 2 Rh (×2); C to 1 Rh (×3); O to 2 Rh"}}, "at_the_top": {"bonds_to_the_slab_Å": {"C1–Rh(s)": [1.99, 2.08], "C2–Rh(s)": [2.21, 2.42], "C4–Rh(s)": [2.28], "H6–Rh(s)": [1.96], "C10–Rh(s)": [2.15], "C12–Rh(s)": [2.13], "O20–Rh(s)": [1.96, 1.96]}, "own_bonds_Å": {"C1–C2": 1.47, "C2–C4": 1.47, "C4–C7": 1.54, "C7–C10": 1.52, "C10–C12": 1.49, "C12–C14": 1.54, "C1–C17": 1.51, "C14–C17": 1.56}, "bader_charge_e": -0.91, "bader_charges_e": {"C1": -0.18, "C2": -0.12, "C4": -0.14, "C7": 0.05, "C10": -0.1, "C12": -0.1, "C14": 0.05, "C17": 0.04, "O20": -0.82}, "work_function_eV": {"clean": 5.37, "with_it": 4.42}, "d_band_centre_of_the_bonded_atoms_when_clean_eV": -1.69, "largest_move_of_a_slab_atom_Å": 0.23, "wavenumbers_cm-1": "1350i 96 114 134 150 225 257 297 305 334 358 379 406 428 466 496 520 569 591 691 709 746 780 806 848 858 903 912 952 969 1007 1022 1046 1081 1120 1137 1160 1169 1193 1204 1225 1244 1255 1278 1291 1314 1340 1403 1411 1430 2595 2781 2863 2873 2914 2932 2946 2970 2989 2995", "structure_Å": "C1 0.00 0.00 1.63; C2 1.21 -0.78 1.94; H3 0.97 -1.71 2.47; C4 2.53 -0.24 2.32; H5 3.04 -0.93 3.01; H6 3.68 -0.16 1.49; C7 2.60 1.20 2.85; H8 2.15 1.19 3.87; H9 3.66 1.47 2.99; C10 1.93 2.28 2.01; H11 2.47 3.25 2.11; C12 0.46 2.48 2.05; H13 0.24 3.59 1.98; C14 -0.41 1.86 3.15; H15 -1.29 2.51 3.31; H16 0.14 1.83 4.10; C17 -0.90 0.43 2.76; H18 -1.95 0.48 2.41; H19 -0.86 -0.27 3.61; O20 5.04 0.21 1.44; Rh(s) -0.21 -1.15 0.02; Rh(s) -0.09 1.53 0.22; Rh(s) 2.54 -1.11 0.21; Rh(s) 2.51 1.69 0.02; Rh(s) 5.28 -1.19 0.08; Rh(s) 5.26 1.62 0.10"}}, "run_times": ["a search for a fragment's poses with the learned potential PET-MAD (99 atoms): 1,165 s on 16 vCPUs (Intel Xeon).", "a search for a step's saddles with the learned potential PET-MAD (100 atoms): 2,098 s on 16 vCPUs (Intel Xeon).", "rev-vdW-DF2 search for a saddle and its ends in our DFT code, with the learned potential PET-MAD choosing the steps (100 atoms): 1,798 s on 16 vCPUs (Intel Xeon).", "rev-vdW-DF2 relaxation of a slab in our DFT code (80 atoms): 67 s on 16 vCPUs (Intel Xeon).", "rev-vdW-DF2 single point on a slab in our DFT code, with a search for lower electronic states, 3 runs (80 to 100 atoms): 36 to 1,323 s each on 16 vCPUs (AMD EPYC, Intel Xeon).", "r²SCAN+rVV10 single point on a slab in our DFT code, with a search for lower electronic states, 2 runs (80 to 100 atoms): 157 to 236 s each on 16 vCPUs (AMD EPYC).", "optB88-vdW single point on a slab in our DFT code, with a search for lower electronic states, 2 runs (80 to 100 atoms): 82 to 129 s each on 16 vCPUs (AMD EPYC, Intel Xeon).", "RPBE single point on a slab in our DFT code, with a search for lower electronic states, 2 runs (80 to 100 atoms): 47 to 153 s each on 16 vCPUs (AMD EPYC, Intel Xeon).", "searches for saddles and their ends with a learned potential, and not DFT (100 atoms): 7 s on one shared H100.", "rev-vdW-DF2 force constants of an adsorbate by finite differences in our DFT code, 4 runs (100 atoms): 637 to 1,721 s each on 16 vCPUs (AMD EPYC, Intel Xeon)."]}